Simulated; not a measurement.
{"step": "MoI2* → MoI* + I*", "face": "tetragonal MoSi₂(112)", "about": "Part of a network of reactions for the thermal atomic layer deposition of MoSi2 on itself. The slab was cut from the crystal at rev-vdW-DF2's lattice (a = 3.215, c = 7.867 Å), and is 8.3 Å thick, with its lowest 57% of atoms held and Si outermost. In rev-vdW-DF2 it had the lowest surface energy of 19 endings of 9 low-index faces that aren't polar, each in its smallest cell, at chemical potentials midway between those of the film's equilibria with its two neighbouring solids. In rev-vdW-DF2's tests of this slab with Cl, CO and an adatom, a finer k-mesh than the energies' moved an energy of adsorption by up to 0.02 eV (1.8%), a wider cell (where the site was the same) by 0.03 eV (2.3%), and more held layers by 0.09 eV (7.4%), where the percentages are of those energies' mean size. Its outer atoms shift off their symmetric places, in patterns that lie within 0.02 eV a cell of one another. The film is taken to be this form of the crystal, though it may grow in another, or be amorphous.", "method": "Plane-wave PAW DFT in our DFT code. rev-vdW-DF2 made the structures and vibrations, from starts that learned potentials proposed, and r²SCAN+rVV10, optB88-vdW and RPBE are single points on those structures. optB88-vdW is close kin to rev-vdW-DF2, so their agreement shows little, and RPBE has no dispersion, so it binds large fragments too weakly. A star marks what is adsorbed. Each fragment is alone in its cell on a clean face, where a film that grows is crowded and rough. Energies are electronic, with no zero-point energy unless they say so. The slab is Mo24Si60, with its lowest 48 atoms held, in a cell of 1.24 nm² by 25 Å, with a dipole correction. Its k-mesh is 2×2 shifted for structures and 3×3 for energies, which are extrapolated from a Gaussian smearing of 0.2 eV. Each energy had a search for lower electronic states. rev-vdW-DF2's also tested for a magnet, and the other methods have spin only where it found one. Wavenumbers are with the slab held still, so by the reduced mass the stretch of a bond to one of its atoms is too low, by up to about half where that atom is much the lighter. Reactants and products are each at their lowest found, and apart, from runs that aren't among those timed here. Atoms count as bonded within 1.22 times the sum of their covalent radii plus 0.1 Å, and hollows of different stacking aren't told apart.", "search": "The learned potential PET-MAD began 18 scans and 40 guesses with the bonds half made, and refined the lowest, which it also tried at 24 other places. Another learned potential climbed from 32 copies of the lowest tops. DFT tried 3 of the lowest paths, and a lower one may exist. Moves between sites and conformers are taken to be faster than the step. One calculator jumped between all these structures, which is the likely cause of any warning on its trajectory's energy.", "known_errors": ["Against 15 barriers of small molecules on Ru, Rh, Ir and NiAl, derived from measurements (three are those of functionals that match molecular beams, one of them RPBE), the mean absolute error was 0.41 eV (46% of the mean size) in rev-vdW-DF2, 0.50 (55%) in r²SCAN+rVV10, 0.35 (39%) in optB88-vdW and 0.16 (18%) in RPBE. On average rev-vdW-DF2 put the 7 from the gas 0.56 eV (77%) too low, the 5 splittings on the surface 0.29 eV (31%) too low and the 3 recombinations 0.28 eV (22%) too high. In rev-vdW-DF2, 29 differences between them of over 0.2 eV (0.87 on average) were 58% off, and 86% had the right sign. So rev-vdW-DF2 missed our pass mark (0.2 eV and 25%, with differences under 50% off and 85% right in sign). RPBE met it. Trends between faces are barely tested. No measured case had a halogen, a precursor or a large ligand, or was on Mo or a silicide.", "In all 26 whole reactions that were checked against tabulated enthalpies (of metal halides, carbonyls and RuO₄), all four methods put the way from the gaseous precursor to the film too far uphill, by a mean 1.6 to 1.9 eV a molecule (47% to 57% of the mean size). Their spread doesn't show this error, and how it's shared among the steps is unknown.", "A random 162 steps were searched again on PET-MAD alone, about three times as hard and from another seed. In rev-vdW-DF2 its top was over 0.1 eV lower (about 14% of a typical barrier) in 24, and that much higher in 11. Only 10 of the lower ones were converged saddles that lead to the products, and those were at most 0.5 eV lower.", "As a test of the program alone, VASP made r²SCAN+rVV10 single points on the same structures for 1099 steps of smaller fragments without spin. Its barriers differed from our DFT code's by a mean 0.004 eV (0.6% of their mean size), and by at most 0.03."], "outcome": "The top is a saddle that was converged on DFT's forces, with a negative curvature along its mode. DFT relaxations from its two sides gave the structures before and after it. Those could stop at 0.05 eV/Å, so either may be a shelf and no true minimum.", "top_above_the_reactants_eV": {"rev-vdW-DF2": 0.37, "r²SCAN+rVV10": 0.45, "optB88-vdW": 0.35, "RPBE": 0.32, "range": "0.13 eV, 35% of their mean size (0.10 eV without RPBE)"}, "reaction_energy_eV": {"rev-vdW-DF2": 0.14, "r²SCAN+rVV10": 0.21, "optB88-vdW": 0.09, "RPBE": -0.04, "range": "0.25 eV, 208% of their mean size (0.12 eV without RPBE)", "signs": "differ, but only by RPBE's"}, "rates": {"about": "By transition-state theory, at kT/h over the highest in free energy of the top and the two sides, with no tunnelling, diffusion or count of equivalent paths. Where two fragments meet, a constant is per site, and is to be multiplied by both coverages. The adsorbate's atoms vibrate harmonically on a rigid slab, with imaginary modes and those under 50 cm⁻¹ raised to that, which understates the entropy of what is loosely bound.", "°C": [200, 300, 400], "forward": {"rev-vdW-DF2_zero_point_change_to_the_top_eV": -0.01, "rev-vdW-DF2_prefactor_over_the_top_at_300_°C_per_s": "2.1e+12", "log10_rate_constant_per_s": {"rev-vdW-DF2": [8.5, 9.1, 9.6], "r²SCAN+rVV10": [7.6, 8.4, 9.0], "optB88-vdW": [8.7, 9.3, 9.8], "RPBE": [9.0, 9.6, 10.0], "range": [1.4, 1.2, 1.0], "range_without_RPBE": [1.1, 0.9, 0.8]}}, "backward": {"rev-vdW-DF2_zero_point_change_to_the_top_eV": -0.01, "rev-vdW-DF2_prefactor_over_the_top_at_300_°C_per_s": "1.8e+12", "log10_rate_constant_per_s": {"rev-vdW-DF2": [9.9, 10.4, 10.6], "r²SCAN+rVV10": [9.8, 10.3, 10.6], "optB88-vdW": [9.6, 10.1, 10.4], "RPBE": [8.5, 9.2, 9.6], "range": [1.4, 1.2, 1.0], "range_without_RPBE": [0.3, 0.3, 0.2]}}}, "in_rev-vdW-DF2": {"apart": {"MoI2*": "Mo to 2 Mo and 5 Si; I to 1 Si (×2)", "MoI*": "Mo to 2 Mo and 5 Si", "I*": "I to 1 Si"}, "along_the_path": {"before": {"eV_against_the_top_on_the_structures_mesh": -0.19, "parting_Mo1–I2_Å": 2.76, "bonded": "Mo to 2 Mo and 5 Si; I to 1 Si"}, "top": {"eV_against_the_top_on_the_structures_mesh": 0.0, "parting_Mo1–I2_Å": 3.79, "bonded": "Mo to 2 Mo and 5 Si; I to 1 Si (×2)"}, "after": {"eV_against_the_top_on_the_structures_mesh": -0.16, "parting_Mo1–I2_Å": 4.63, "bonded": "Mo to 2 Mo and 5 Si; I to 1 Si"}}, "at_the_top": {"bonds_to_the_slab_Å": {"Mo1–Si(s)": [2.48, 2.51, 2.51, 2.52, 2.58], "Mo1–Mo(s)": [3.21, 3.21], "I2–Si(s)": [2.62], "I3–Si(s)": [2.83]}, "own_bonds_Å": {"Mo1–I3": 2.77}, "bader_charge_e": -0.51, "bader_charges_e": {"Mo1": 0.28, "I2": -0.42, "I3": -0.37}, "work_function_eV": {"clean": 4.58, "with_it": 4.84}, "d_band_centre_of_the_bonded_atoms_when_clean_eV": -0.28, "largest_move_of_a_slab_atom_Å": 0.43, "wavenumbers_cm-1": "20i 26 32 34 103 114 175 189 228", "structure_Å": "Mo1 0.00 0.00 0.75; I2 0.73 3.23 2.59; I3 0.61 -1.72 2.83; Si(s) -0.01 -0.01 -1.77; Mo(s) 2.44 -0.80 -1.16; Mo(s) -0.79 2.43 -1.19; Si(s) 1.52 1.60 -0.39; Si(s) -1.61 -1.61 -0.47; Si(s) 0.78 -2.28 0.06; Si(s) -2.27 0.80 0.05; Si(s) 0.81 4.09 0.12"}}, "run_times": ["a search for a fragment's poses with the learned potential PET-MAD (87 atoms): 490 s on 16 vCPUs (AMD EPYC).", "a search for a step's saddles with the learned potential PET-MAD (87 atoms): 1,127 s on 16 vCPUs (AMD EPYC).", "rev-vdW-DF2 search for a saddle and its ends in our DFT code, with the learned potential PET-MAD choosing the steps (87 atoms): 824 s on 16 vCPUs (AMD EPYC).", "rev-vdW-DF2 relaxation of a slab in our DFT code (84 atoms): 23 s on 16 vCPUs (AMD EPYC).", "rev-vdW-DF2 single point on a slab in our DFT code, with a search for lower electronic states, 3 runs (84 to 87 atoms): 16 to 267 s each on 16 vCPUs (AMD EPYC).", "r²SCAN+rVV10 single point on a slab in our DFT code, with a search for lower electronic states, 2 runs (84 to 87 atoms): 92 to 132 s each on 16 vCPUs (AMD EPYC).", "optB88-vdW single point on a slab in our DFT code, with a search for lower electronic states, 2 runs (84 to 87 atoms): 29 to 49 s each on 16 vCPUs (AMD EPYC).", "RPBE single point on a slab in our DFT code, with a search for lower electronic states, 2 runs (84 to 87 atoms): 40 to 41 s each on 16 vCPUs (AMD EPYC).", "searches for saddles and their ends with a learned potential, and not DFT (87 atoms): 21 s on one shared H100.", "rev-vdW-DF2 force constants of an adsorbate by finite differences in our DFT code (87 atoms): 245 s on 16 vCPUs (AMD EPYC)."]}